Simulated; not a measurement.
{"formula": "TaNbW2S8", "space_group": "Pmm2", "property": "optical response and colour of a metal", "method": {"name": "r²SCAN+rVV10", "program": "dft", "known_error": "In our tests on 21 metals, its reflectance near 633 nm missed the measured one by 4 percentage points in the median, but by 19 to 28 in copper, TiN and AuAl₂, and in an earlier test by 38 in VN."}, "notes": ["The spectrum is that of independent particles, without local fields or spin–orbit coupling. The free electrons' damping isn't calculated, but taken as 0.1 eV. The transitions between bands are smeared by 0.1 eV, and their lifetimes, which would smooth peaks and dips, are left out.", "A reflectance is a flat surface's at normal incidence, and the colour is that of its mirror reflection in daylight. They and ε are means over polarisations. The film is free-standing and has that mean ε, and the sunlight is AM1.5G. The sphere is far smaller than the wavelength, and a value for a range is a mean over photon energy.", "Local fields would change ε most for light polarised perpendicular to its layers.", "The lowest plasmon is taken as the first energy at which ε₁ rises through zero with an ε₂ under 2, or under 5 if that zero is sharp. The strongest peak of energy loss can lie far higher."], "values": {"unscreened_plasma_energy_of_free_electrons_eV": 2.12, "least_unscreened_plasma_energy_over_polarisations_eV": 0.46, "polarisation_of_plasmon_and_onset": "along c", "lowest_plasmon_eV": 0.98, "interband_onset_eV": null, "width_of_clear_window_above_plasmon_eV": 0.0, "reflectance_percent": {"450 nm": 35, "550 nm": 31, "633 nm": 27, "650 nm": 26}, "permittivity_at_633_nm": {"ε1": 10, "ε2": 0.57}, "interband_ε2": {"0.5 eV": 21, "0.75 eV": 13, "1 eV": 2.8, "1.25 eV": 0.97, "1.5 eV": 0.66, "2 eV": 0.53, "3 eV": 9.3, "5 eV": 9.4}, "colour_CIELAB": {"L*": 62, "a*": -3, "b*": -6, "C*": 7}, "sunlight_absorbed_by_an_opaque_piece_percent": 69, "daylight_through_a_10_nm_film_percent": 64, "width_of_hyperbolic_range_eV": 0.39, "absorption_of_a_small_sphere_in_water_um2_per_um3": {"400 to 700 nm": 2.8, "700 to 1350 nm": 5.4}, "mean_interband_ε2_from_800_to_2500_nm": 5.9}, "structure": {"cell": {"a": 3.257, "b": 12.291, "c": 5.651}, "sites": [["Ta", "1a", 0, 0, 0], ["Nb", "1b", 0, 0.5, 0.3455], ["W", "1c", 0.5, 0, 0.508], ["W", "1d", 0.5, 0.5, 0.8352], ["S", "2g", 0, 0.1245, 0.3423], ["S", "2g", 0, 0.3757, 1.001], ["S", "2h", 0.5, 0.127, 0.8344], ["S", "2h", 0.5, 0.3725, 0.5117]], "relaxed_in": "r²SCAN+rVV10", "starting_structure": "a calculated one, made by putting other elements into a structure from the Materials Project or the Crystallography Open Database and relaxing it with the learned potential PET-OMat"}, "ground_state": {"method": "r²SCAN+rVV10", "program": "dft", "energy_above_hull_meV_per_atom": 15, "magnetic_order": "none"}, "notes_on_the_results": {"notes": ["The free electrons' plasma energy is 2.12 eV (2.2 along a, 0.5 along b and 2.9 along c). The plasmon is given for light polarised along c, where the crystal conducts best. With the transitions between bands, the lowest plasmon lies at 0.98 eV, where that polarisation's ε₁ rises through zero and ε₂, with the free electrons' part, is 2.1. With such a loss a zero counts only if its width is under a fifth of its energy, and this one's width is 0.17 eV, which depends on the assumed damping. By axis, the lowest plasmons are: 1.06 eV (a zero at 0.26 eV is too damped) along a, none under 8 eV (a zero at 1.05 eV is too damped) along b and 0.98 eV along c.", "Up to 8 eV, the mean ε₂ of the transitions between bands has local peaks of 23 at 0.5 eV, 11 at 3.3 eV and 12 at 6.4 eV. For light polarised along c, the ε₂ of the transitions between bands is already over 1 at 0.3 eV, the lowest energy that is looked at, so no onset is given. But it falls under 1 higher up. Counting only energies below 5 eV, it stays there longest from 1.03 eV, and that stretch ends at 2.20 eV. It is over 1 at the plasmon, so no clear window, in which it would stay under 1, opens there.", "At 633 nm, by axis, ε is 12 + 0.52i along a, 6.8 + 0.72i along b and 11 + 0.48i along c. Depending on the polarisation, it reflects 30% along a, 20% along b and 29% along c, a contrast of 10 points.", "Between 0.5 and 5 eV, a small sphere of it in water absorbs with its most prominent peak at 0.96 eV, where its cross-section for each volume is 25 μm² per μm³ and ε is −3.2 + 2.2i for the polarisation that absorbs most. The sphere's plasmon needs ε₁ near −3.5 and a small ε₂.", "From 0.3 eV, the lowest energy that is looked at, to 0.69 eV the crystal is hyperbolic: ε₁ is negative for one polarisation and positive for another, and in both larger in size than ε₂. The loss matters least at 0.33 eV, where ε is 22 + 52i along a, 14 + 1.0i along b and −61 + 24i along c. Its upper end is set by the positive ε₁, and just beyond it ε is 23 + 24i along b."]}, "run_times": {"this_property": ["r²SCAN+rVV10 single point with independent-particle optics (12 atoms, 264 k-points, 132-point k-mesh for the optics, 138 bands, k·p interpolation between the k-points): 46 s on 16 vCPUs (AMD EPYC)."]}}